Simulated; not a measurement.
{"formula": "Ba2CrNpO6", "space_group": "Fm-3m", "property": "relaxed structure and formation energy", "method": {"name": "r²SCAN+U (U = 1 eV on Cr and 1 eV on Np)", "program": "dft", "known_error": "On 18 oxides and halides of Np and Pu in our tests, each left out of the fit of its elements' energies, it missed measured formation enthalpies by 0.04 eV per atom on average, but, partly against estimated enthalpies, it put some halides 0.05 to 0.27 too low."}, "notes": ["A learned potential took the relaxation's first steps, and DFT finished it. No distortion of lower symmetry was looked for, except any that an order of spins or orbitals brings, so the crystal may be unstable against one.", "The values with spin–orbit coupling rest on a further run, with no atom moved and the spins started along c. All the others leave it out.", "The hull is built from a list of measured and predicted phases of these elements, in the same method. Most of those were relaxed by a learned potential and then loosely by DFT, which in a few left the potential's cell as it was.", "The energies of the metals with a U, and of O₂, F₂ and Cl₂, each have a shift that is fitted to measured formation enthalpies.", "The formation energy is relative to bcc Ba, Cr's fitted energy, Np's fitted energy and O₂'s fitted energy.", "Our list of phases has no other structure of this formula, so none was compared.", "The moments on neptunium are the spins alone, without the orbital moment, which opposes the spin and is usually as large or larger. The real moments on neptunium, and their order, may be quite different, or they may vanish.", "Neptunium has no stable isotope, so this crystal is radioactive.", "The formation energy isn't corrected for spin–orbit coupling.", "In our tests on oxides, the gap in r²SCAN with a U missed measured ones by 0.5 eV on average, and was about as often too wide as too narrow.", "With spin–orbit coupling a gap in r²SCAN+U is usually too narrow, so it needn't be nearer the real one than the gap without.", "r²SCAN+U can choose the wrong magnetic order, or give one to a crystal that really has none."], "caution": "Some of these results are doubtful; see the notes after them.", "values": {"formation_energy_eV_per_atom": -3.097, "energy_above_hull_meV_per_atom": 0, "band_gap_eV": 1.33, "gap_is_direct": true, "least_direct_gap_eV": 1.33, "density_g_per_cm3": 7.65, "volume_Å3_per_atom": 14.32, "magnetic_order": "ferrimagnetic", "kind_of_order_is_decided_in_this_method": true, "net_moment_μB_per_formula_unit": 1.0, "band_gap_with_spin_orbit_eV": 1.12, "dimensions_of_bonding": 3, "is_polar": false, "nearest_neighbours_Å": {"Cr–O": 2.02, "Np–O": 2.14, "Ba–O": 2.94}, "neighbours": {"Ba": "12 O at 2.94 Å [BaO₁₂ cuboctahedron]", "Cr": "6 O at 2.02 Å [CrO₆ octahedron]", "Np": "6 O at 2.14 Å [NpO₆ octahedron]", "O": "1 Cr at 2.02 Å, 1 Np at 2.14 Å and 4 Ba at 2.94 Å"}, "shortest_distances_of_other_pairs_Å": {"Ba–Cr": 3.6, "Ba–Np": 3.6}, "lowest_mixture_of_other_formulas": [{"formula": "Ba2NpO5", "space_group": "C2/c", "share_of_atoms": 0.4, "formation_energy_eV_per_atom": -3.226, "structure_is_from": "Alexandria"}, {"formula": "BaCr2O4", "space_group": "Pmmn", "share_of_atoms": 0.35, "formation_energy_eV_per_atom": -2.611, "structure_is_from": "the Materials Project"}, {"formula": "BaNpO3", "space_group": "Pnma", "share_of_atoms": 0.25, "formation_energy_eV_per_atom": -3.444, "structure_is_by_analogy": true}], "energy_above_that_mixture_meV_per_atom": -32}, "structure": {"cell": {"a": 8.305}, "sites": [["Ba", "8c", 0.25, 0.25, 0.25], ["Cr", "4a", 0, 0, 0], ["Np", "4b", 0.5, 0.5, 0.5], ["O", "24e", 0.2427, 0, 0]], "relaxed_in": "r²SCAN+U (U = 1 eV on Cr and 1 eV on Np)", "before_relaxation": {"source": "a calculated one from the Alexandria database", "space_group": "Fm-3m", "cell": {"a": 8.396}, "sites": [["Ba", "8c", 0.25, 0.25, 0.25], ["Cr", "4a", 0, 0, 0], ["Np", "4b", 0.5, 0.5, 0.5], ["O", "24e", 0.2441, 0, 0]]}}, "notes_on_the_results": {"notes": ["Through its 12 O, Ba shares faces with 6 Ba, 4 Cr and 4 Np, and corners with 12 Ba. Through its 6 O, Cr shares faces with 8 Ba, and corners with 6 Np. Through its 6 O, Np shares faces with 8 Ba, and corners with 6 Cr.", "The relaxed crystal is itself among the listed phases, one built by analogy with a form of Ba₂CrUO₆.", "An order of the f orbitals strains the crystal by up to 0.4%, which is averaged out in the structure that is given.", "Occupations of the d and f shells' natural orbitals, out of 1 for each spin, with U = 1 eV on Cr and 1 eV on Np: Cr, majority 0.98 × 3, 0.31 × 2 and minority 0.23 × 2, 0.10 × 2, 0.09; Np, majority 1.00, 0.99, 0.27 × 2, 0.18, 0.11 × 2 and minority 0.18, 0.17 × 2, 0.11 × 2, 0.07, 0.00. These 5f orbitals are found without spin–orbit coupling, which would mix them, so the real states are combinations of them.", "The electrons with a U may settle in several states, and this is the lowest that a search found in this cell. The orbitals with a U have less symmetry than the starting structure, and the atoms were free to follow.", "The band gap is direct, at L. Both edges of the gap belong to the minority spin."]}, "run_times": {"relaxation_and_ground_state": ["The learned potential PET-OMat, first guess at the structure, which DFT may not use (10 atoms): 11 s on 4 vCPUs (AMD EPYC).", "r²SCAN+U single point, 25 runs: from 13 s (10 atoms, 48 k-points, light settings) to 2.5 min (10 atoms, 4×4×4 k-mesh, spin-polarised) on 4 vCPUs (Intel Xeon), summing to 18 min.", "r²SCAN+U search for the lowest filling of the orbitals, 3 runs (10 atoms, 16 k-points, spin-polarised, light settings): 16 s to 2.8 min each on 4 vCPUs (Intel Xeon), summing to 4.3 min.", "r²SCAN+U relaxation, 6 runs (spin-polarised): from 26 s (10 atoms, 320 k-points, 4 steps) to 3.6 min (20 atoms, 36 k-points, 13 steps) on 16 vCPUs (AMD EPYC), summing to 6.3 min.", "r²SCAN+U relaxation (10 atoms, 4×4×4 k-mesh, spin-polarised, 11 steps): 3.0 min on 4 vCPUs (Intel Xeon).", "r²SCAN+U single point with band energies (10 atoms, 320 k-points, bands at 61 k-points, spin-polarised): 13 s on 16 vCPUs (Intel Xeon).", "r²SCAN+U single point with band energies, 3 runs (10 atoms, spin-polarised): from 29 s (50 k-points, bands at 10 k-points) to 68 s (320 k-points, bands at 12 k-points) on 4 vCPUs (Intel Xeon), summing to 2.4 min.", "r²SCAN+U+SOC single point with band energies (10 atoms, 50 k-points, bands at 10 k-points): 3.3 min on 4 vCPUs (Intel Xeon).", "r²SCAN+U+SOC single point with band energies (10 atoms, 50 k-points, with a search for the band edges over many further k-points): 77 s on 16 vCPUs (AMD EPYC).", "Together these used 4.2 vCPU-hours."]}}